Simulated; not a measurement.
{"formula": "LaAuZn11", "space_group": "C2/m", "property": "orbital make-up of the electronic states", "method": {"name": "r²SCAN, with Löwdin's projections of the states", "program": "our DFT code", "known_error": "In our tests on 61 crystals, our DFT code and VASP agreed within 0.05 eV on a centre and 1 point on a share nine times in ten, but another choice of orbitals often changes a share by 10 to 60% of itself, and typically moves a centre by 0.1 eV, or by 0.3 for an early metal's d and 0.7 for a metal's p."}, "notes": ["Our DFT code projects the states on free atoms' orbitals, made orthogonal by Löwdin's method, and our own script averages over energy, so counts and shares are approximate.", "A shell's centre is the mean energy of the middle 80% of its filled states, over all its element's atoms, and its marks are the means around their 10% and 90% points. Its count includes its share of the bonds, so a formally empty shell has one too.", "In our tests against measurement (in arXiv:1505.05245 and arXiv:2007.11150), r²SCAN put the d states of Zn and Cd 1.6 to 3.2 eV too high.", "Energies are from the Fermi level, and states are counted down to −12 eV, or −17 for La 5d and Zn 3d. A shell may have gaps between its marks, so its centre is a mean and needn't be a level. Weight in a distant band can pull a mark far out, and the centre too.", "Densities of states are of both spins, and are converged to about 5%, except beside narrow peaks and in dips. Those at the Fermi level are averaged over about 0.1 eV, so beside a steep edge they take in its tail.", "The d shell of La is wide enough to take in part of the neighbours' states, so its weight in the filled states and at the Fermi level can be too high.", "The f shell of La is empty in the free atom, so its count is mixed in from other states, and its weight in the filled states and at the Fermi level depends much on the projection.", "These states are calculated without spin–orbit coupling, which would split Au 5d."], "caution": "Some of these results are doubtful; see the notes after them.", "values": {"filled_shells": {"La 5d": {"electrons_per_atom": 3.4, "centre_eV": -2.09, "lower_mark_eV": -6.8, "upper_mark_eV": -0.4}, "La 4f": {"electrons_per_atom": 0.2, "centre_eV": -1.91, "lower_mark_eV": -6.5, "upper_mark_eV": -0.2}, "Au 5d": {"electrons_per_atom": 9.7, "centre_eV": -5.38, "lower_mark_eV": -7.4, "upper_mark_eV": -4.0}, "Zn 3d": {"electrons_per_atom": 10.0, "centre_eV": -7.63, "lower_mark_eV": -8.3, "upper_mark_eV": -7.1}}, "states_at_the_fermi_level_per_eV_per_atom": 0.25, "mean_states_per_eV_per_atom_in_ranges_from_the_fermi_level": {"−1.5 to 0 eV": 0.36, "−0.3 to 0 eV": 0.28, "0 to 0.3 eV": 0.22, "0 to 1.5 eV": 0.25}, "shares_at_the_fermi_level_percent": {"La 5d": 23, "La 4f": 3, "Zn 3d": 2, "Au 5d": 2, "the rest": 71}, "states_at_the_fermi_level_per_eV_per_atom_of_its_element": {"La 5d": 0.73, "La 4f": 0.084, "Au 5d": 0.059, "Zn 3d": 0.006}}, "structure": {"cell": {"a": 5.166, "b": 12.766, "c": 6.849, "beta": 112}, "sites": [["La", "2a", 0, 0, 0], ["Au", "2c", 0, 0, 0.5], ["Zn", "2d", 0, 0.5, 0.5], ["Zn", "4e", 0.25, 0.25, 0], ["Zn", "8j", 0.1062, 0.3854, 0.2232], ["Zn", "8j", 0.1842, 0.18, 0.3558]], "relaxed_in": "r²SCAN", "starting_structure": "a calculated one from the Alexandria database"}, "ground_state": {"method": "r²SCAN", "program": "our DFT code", "energy_above_hull_meV_per_atom": 52, "magnetic_order": "none"}, "notes_on_the_results": {"notes": ["Within 1.5 eV of the Fermi level the density of states, per eV and atom and averaged over about 0.1 eV, is highest (0.42) at −0.80 eV. Within 1.5 eV of the Fermi level it is lowest (0.21) at +0.40 eV.", "The rest of the states lies in shells that aren't named, such as most elements' outer s, or in no orbital, as between the atoms. At the Fermi level it is so large that the named shells are a poor description. Most metals' empty p shells aren't projected on, so their neighbours' counts and shares take in part of that weight."]}, "run_times": {"this_property": ["Our DFT code, r²SCAN single point with density of states (13 atoms, 384 k-points, 2,475-point k-mesh for the density of states): 77 s on 16 vCPUs (AMD EPYC)."]}}